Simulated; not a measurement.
{"step": "CH3CHCHC* → CH2CHCHC* + H*", "face": "η₂-CuAl(001)", "about": "Part of a network of reactions for the thermal atomic layer deposition of CuAl on itself. The slab was cut from the crystal at rev-vdW-DF2's lattice (a = 12.064, b = 4.085, c = 6.914 Å), and is 11.3 Å thick, with its lowest 70% of atoms held and Al and Cu outermost. That cell is monoclinic, with β = 124.9°. In rev-vdW-DF2 it had the lowest surface energy of 43 endings of 6 low-index faces that aren't polar, each in its smallest cell, at chemical potentials midway between those of the film's equilibria with its two neighbouring solids. In rev-vdW-DF2's tests of this slab with Cl, CO and an adatom, a finer k-mesh than the energies' moved an energy of adsorption by up to 0.02 eV (1.6%), a wider cell (where the site was the same) by 0.01 eV (1.1%), and more held layers by 0.05 eV (3.6%), where the percentages are of those energies' mean size. The film is taken to be this form of the crystal, though it may grow in another, or be amorphous.", "method": "Plane-wave PAW DFT in our DFT code. rev-vdW-DF2 made the structures and vibrations, from starts that learned potentials proposed, and r²SCAN+rVV10, optB88-vdW and RPBE are single points on those structures. optB88-vdW is close kin to rev-vdW-DF2, so their agreement shows little, and RPBE has no dispersion, so it binds large fragments too weakly. A star marks what is adsorbed. Each fragment is alone in its cell on a clean face, where a film that grows is crowded and rough. Energies are electronic, with no zero-point energy unless they say so. The slab is Al60Cu55, with its lowest 80 atoms held, in a cell of 1.23 nm² by 30 Å, with a dipole correction. Its k-mesh is 2×2 shifted for structures and 3×3 shifted for energies, which are extrapolated from a Gaussian smearing of 0.2 eV. Each energy had a search for lower electronic states. rev-vdW-DF2's also tested for a magnet, and the other methods have spin only where it found one. Wavenumbers are with the slab held still, so by the reduced mass the stretch of a bond to one of its atoms is too low, by up to about half where that atom is much the lighter. Reactants and products are each at their lowest found, and apart, from runs that aren't among those timed here. Atoms count as bonded within 1.22 times the sum of their covalent radii plus 0.1 Å, and hollows of different stacking aren't told apart.", "search": "The learned potential PET-MAD began 18 scans and 40 guesses with the bonds half made, and refined the lowest, which it also tried at 24 other places. Another learned potential climbed from 32 copies of the lowest tops. DFT tried 4 of the lowest paths, and a lower one may exist. Moves between sites and conformers are taken to be faster than the step. One calculator jumped between all these structures, which is the likely cause of any warning on its trajectory's energy.", "known_errors": ["Against 15 barriers of small molecules on Ru, Rh, Ir and NiAl, derived from measurements (three are those of functionals that match molecular beams, one of them RPBE), the mean absolute error was 0.41 eV (46% of the mean size) in rev-vdW-DF2, 0.50 (55%) in r²SCAN+rVV10, 0.35 (39%) in optB88-vdW and 0.16 (18%) in RPBE. On average rev-vdW-DF2 put the 7 from the gas 0.56 eV (77%) too low, the 5 splittings on the surface 0.29 eV (31%) too low and the 3 recombinations 0.28 eV (22%) too high. In rev-vdW-DF2, 29 differences between them of over 0.2 eV (0.87 on average) were 58% off, and 86% had the right sign. So rev-vdW-DF2 missed our pass mark (0.2 eV and 25%, with differences under 50% off and 85% right in sign). RPBE met it. Trends between faces are barely tested. No measured case had a halogen, a precursor or a large ligand, or was on Mo or a silicide.", "A random 162 steps were searched again on PET-MAD alone, about three times as hard and from another seed. In rev-vdW-DF2 its top was over 0.1 eV lower (about 14% of a typical barrier) in 24, and that much higher in 11. Only 10 of the lower ones were converged saddles that lead to the products, and those were at most 0.5 eV lower.", "As a test of the program alone, VASP made r²SCAN+rVV10 single points on the same structures for 1099 steps of smaller fragments without spin. Its barriers differed from our DFT code's by a mean 0.004 eV (0.6% of their mean size), and by at most 0.03."], "outcome": "The top is a saddle that was converged on DFT's forces, with a negative curvature along its mode. DFT relaxations from its two sides gave the structures before and after it. Those could stop at 0.05 eV/Å, so either may be a shelf and no true minimum.", "top_above_the_reactants_eV": {"rev-vdW-DF2": 1.04, "r²SCAN+rVV10": 1.17, "optB88-vdW": 1.0, "RPBE": 1.06, "range": "0.17 eV, 16% of their mean size (0.17 eV without RPBE)"}, "reaction_energy_eV": {"rev-vdW-DF2": 0.03, "r²SCAN+rVV10": 0.14, "optB88-vdW": -0.08, "RPBE": 0.04, "range": "0.22 eV, of values near zero (0.22 eV without RPBE)", "signs": "differ"}, "rates": {"about": "By transition-state theory, at kT/h over the highest in free energy of the top and the two sides, with no tunnelling, diffusion or count of equivalent paths. Where two fragments meet, a constant is per site, and is to be multiplied by both coverages. The adsorbate's atoms vibrate harmonically on a rigid slab, with imaginary modes and those under 50 cm⁻¹ raised to that, which understates the entropy of what is loosely bound.", "°C": [200, 300, 400], "forward": {"rev-vdW-DF2_zero_point_change_to_the_top_eV": -0.15, "rev-vdW-DF2_prefactor_over_the_top_at_300_°C_per_s": "4.2e+12", "log10_rate_constant_per_s": {"rev-vdW-DF2": [3.1, 4.8, 6.0], "r²SCAN+rVV10": [1.7, 3.7, 5.0], "optB88-vdW": [3.5, 5.2, 6.3], "RPBE": [2.9, 4.6, 5.9], "range": [1.8, 1.5, 1.3], "range_without_RPBE": [1.8, 1.5, 1.3]}}, "backward": {"rev-vdW-DF2_zero_point_change_to_the_top_eV": -0.02, "rev-vdW-DF2_prefactor_over_the_top_at_300_°C_per_s": "5.8e+12", "log10_rate_constant_per_s": {"rev-vdW-DF2": [2.1, 4.0, 5.3], "r²SCAN+rVV10": [1.9, 3.9, 5.2], "optB88-vdW": [1.4, 3.4, 4.8], "RPBE": [2.0, 3.9, 5.3], "range": [0.7, 0.6, 0.5], "range_without_RPBE": [0.7, 0.6, 0.5]}}}, "in_rev-vdW-DF2": {"apart": {"CH3CHCHC*": "C to 2 Al and 2 Cu; C to 1 Al (×2)", "CH2CHCHC*": "C to 2 Al and 2 Cu; C to 1 Al", "H*": "H to 1 Al"}, "along_the_path": {"before": {"eV_against_the_top_on_the_structures_mesh": -1.02, "parting_C6–H7_Å": 1.11, "bonded": "C to 2 Al and 2 Cu"}, "top": {"eV_against_the_top_on_the_structures_mesh": 0.0, "parting_C6–H7_Å": 1.78, "bonded": "C to 2 Al and 2 Cu; H to 1 Al"}, "after": {"eV_against_the_top_on_the_structures_mesh": -0.86, "parting_C6–H7_Å": 3.04, "bonded": "C to 2 Al and 2 Cu; C to 1 Al; H to 1 Al"}}, "at_the_top": {"bonds_to_the_slab_Å": {"C1–Al(s)": [1.97, 2.01], "C1–Cu(s)": [2.17, 2.32], "H7–Al(s)": [1.71]}, "own_bonds_Å": {"C1–C2": 1.42, "C2–H3": 1.1, "C2–C4": 1.42, "C4–H5": 1.09, "C4–C6": 1.39, "C6–H8": 1.09, "C6–H9": 1.09}, "bader_charge_e": -2.02, "bader_charges_e": {"C1": -1.48, "C2": -0.02, "H3": 0.02, "C4": -0.04, "H5": 0.02, "C6": -0.05, "H7": -0.54, "H8": 0.04, "H9": 0.03}, "work_function_eV": {"clean": 4.09, "with_it": 3.94}, "d_band_centre_of_the_bonded_atoms_when_clean_eV": -3.45, "largest_move_of_a_slab_atom_Å": 0.34, "wavenumbers_cm-1": "536i 69 142 167 255 287 338 367 472 582 670 727 791 884 916 982 1068 1179 1211 1293 1378 1405 1509 2966 3010 3038 3124", "structure_Å": "C1 0.00 0.00 1.07; C2 -0.01 -0.47 2.40; H3 0.92 -0.39 2.98; C4 -1.07 -1.10 3.10; H5 -0.79 -1.64 4.01; C6 -2.43 -1.02 2.82; H7 -3.19 -2.19 1.72; H8 -3.15 -1.37 3.56; H9 -2.79 -0.24 2.13; Al(s) -0.77 -1.41 -0.14; Cu(s) -1.61 0.97 0.00; Cu(s) 1.78 -1.01 -0.02; Al(s) 0.96 1.42 0.09; Al(s) -3.90 -2.82 0.30"}}, "run_times": ["a search for a fragment's poses with the learned potential PET-MAD (124 atoms): 1,289 s on 16 vCPUs (Intel Xeon).", "a search for a step's saddles with the learned potential PET-MAD (124 atoms): 2,724 s on 16 vCPUs (Intel Xeon).", "rev-vdW-DF2 search for a saddle and its ends in our DFT code, with the learned potential PET-MAD choosing the steps, 2 runs (124 atoms): 667 to 2,539 s each on 16 vCPUs (Intel Xeon).", "rev-vdW-DF2 relaxation of a slab in our DFT code (115 atoms): 109 s on 16 vCPUs (Intel Xeon).", "rev-vdW-DF2 single point on a slab in our DFT code, with a search for lower electronic states, 3 runs (115 to 124 atoms): 36 to 1,265 s each on 16 vCPUs (AMD EPYC, Intel Xeon).", "r²SCAN+rVV10 single point on a slab in our DFT code, with a search for lower electronic states, 2 runs (115 to 124 atoms): 228 to 404 s each on 16 vCPUs (AMD EPYC, Intel Xeon).", "optB88-vdW single point on a slab in our DFT code, with a search for lower electronic states, 2 runs (115 to 124 atoms): 71 to 135 s each on 16 vCPUs (AMD EPYC, Intel Xeon).", "RPBE single point on a slab in our DFT code, with a search for lower electronic states, 2 runs (115 to 124 atoms): 85 to 111 s each on 16 vCPUs (AMD EPYC, Intel Xeon).", "searches for saddles and their ends with a learned potential, and not DFT (124 atoms): 9 s on one shared H100.", "rev-vdW-DF2 force constants of an adsorbate by finite differences in our DFT code, 2 runs (124 atoms): 797 to 2,328 s each on 16 vCPUs (Intel Xeon)."]}